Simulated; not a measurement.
{"film": "amorphous Ga₂O₃", "defect": "none", "method": "Plane-wave PAW DFT in VASP 6.6.1, with the potentials In_d, Ga_d_GW, Zn, O and H, at 450 eV, in a periodic amorphous cell of about 72 metal atoms, made self-consistent at the one k-point (¼, ¼, ¼). Each run begins with a rough one in PBEsol, which in a charged cell gives a BRMIX warning, as it starts from neutral atoms. Every run is a single point at a structure that r²SCAN relaxed in our DFT code, in a cell that a learned potential had quenched. r²SCAN and LAK are meta-GGAs, and HSE06 is a screened hybrid. A shift is a core electron's binding energy, as XPS sees it, less its element's mean in the perfect cell. An initial-state shift has no hole, and is that of the depth of r²SCAN's 1s level, for the metals too. A shift with the hole comes from the cost in total energy of taking an electron from one atom's O 1s, In 3d, Ga 2p or Zn 2p shell and out of the cell, while the valence electrons relax, without spin, and the atoms and the other core electrons are held. That cost less the 1s level's depth is set against its mean over eight O, or two atoms of that metal, drawn at random from the perfect cell, and the difference is added to the initial-state shift. So a cell's drawn atoms of one element have the same mean shift in every method, and the methods' agreement on the metals is partly by construction. The crystals were relaxed in r²SCAN in VASP, and then run likewise. In, Ga and Zn count as bonded to O within 2.65, 2.35 and 2.5 Å, and to H within 2.45, 2.2 and 2.25, and H to O within 1.3.", "film's_making": "The film is modelled by 8 cubic, periodic and stoichiometric cells of 180 atoms, with no surface and no hydrogen of their own. A learned potential cooled each from a melt, at 10 K/ps from 1,900 to 700 K, at no pressure. r²SCAN relaxed the cells to zero pressure, though a cube keeps a shear stress of about 1 GPa, and aged them: it put a vacancy (neutral, and +2) or a proton at each O, or a hydride beside each metal atom, relaxed, undid that and relaxed again, and kept any form that was over 0.04 eV lower with no O–O or metal–metal bond. A wider search can still find lower ones. A sputtered or ALD film isn't made so, and its structure may differ.", "known_errors": "An initial-state shift can have the wrong sign beside a defect: in our first 450 or so defects, r²SCAN's hole added 0.4 to 1.0 eV at a hydroxyl, and took 0.3 to 1.0 eV from a metal with trapped electrons, 0.2 ± 0.1 from a hydride's metal and 0.1 ± 0.2 from an O beside a vacancy. Beside a charged defect that was alone, with no free carriers, the shifts would be roughly 0.2 eV higher for each positive charge and lower for each negative one, which can be 100% of them, and that isn't added. The few drawn atoms leave the zero of the shifts with a hole unsure by about 0.04 eV, or 8% of a shift of 0.5 eV. In five defects' cells, a cutoff of 600 eV or four k-points moved r²SCAN's shifts by at most 0.01 eV, or 2% of their mean size. Between gases, such shifts were within about 5% of those of PySCF with all electrons, though each metal had only two or three gases. No larger cell was tried, and no second code has repeated a film.", "lab_check": "Against hydroxyls' measured O 1s shifts in eight crystalline hydroxides and oxyhydroxides, r²SCAN's were 14% (0.16 eV) off on average, mostly too small, which passes our bar of 25%. LAK's and HSE06's were 12% off. In amorphous InGaZnO₄, ZnGa₂O₄ and ZnAl₂O₄, seven separations of O 1s from a metal's line, less the same in that metal's own oxide, were 92% (0.23 eV) off in r²SCAN, which misses that bar, though the sources themselves scatter by 0.1 to 0.3 eV. The shifts of metal–metal bonds in GaSe and InSe had the right sign and were 33% too small, but are too few for a test. No shift at a vacancy or a hydride was checked.", "series": "XPS shifts: perfect cells of amorphous Ga₂O₃", "cell": {"name": "cell 6", "atoms": "Ga72 O108", "side_Å": 12.91, "film's_density_g/cm³": 5.26}, "atoms": [{"line": "Ga 2p of atom 22", "neighbours": "O at 1.81, 1.89, 1.89 and 1.89 Å; nearest metal Ga at 2.96 Å", "initial-state_shift_in_r²SCAN_eV": -0.09, "shift_with_the_hole_eV": {"r²SCAN": -0.07, "LAK": -0.08, "HSE06": -0.07}}, {"line": "Ga 2p of atom 50", "neighbours": "O at 1.85, 1.87, 1.92, 2.01 and 2.04 Å; nearest metal Ga at 2.78 Å", "initial-state_shift_in_r²SCAN_eV": -0.29, "shift_with_the_hole_eV": {"r²SCAN": -0.3, "LAK": -0.3, "HSE06": -0.3}}, {"line": "O 1s of atom 72", "neighbours_(and_how_many_O_each_metal_has)": "Ga at 1.83 Å (4 O), Ga at 1.89 Å (4 O), Ga at 1.94 Å (5 O)", "initial-state_shift_in_r²SCAN_eV": 0.42, "shift_with_the_hole_eV": {"r²SCAN": 0.44, "LAK": 0.46, "HSE06": 0.45}}, {"line": "O 1s of atom 75", "neighbours_(and_how_many_O_each_metal_has)": "Ga at 1.79 Å (4 O), Ga at 1.87 Å (5 O), Ga at 1.99 Å (6 O)", "initial-state_shift_in_r²SCAN_eV": -0.14, "shift_with_the_hole_eV": {"r²SCAN": -0.08, "LAK": -0.09, "HSE06": -0.08}}, {"line": "O 1s of atom 94", "neighbours_(and_how_many_O_each_metal_has)": "Ga at 1.83 Å (4 O), Ga at 1.89 Å (5 O), Ga at 2.01 Å (6 O)", "initial-state_shift_in_r²SCAN_eV": -0.03, "shift_with_the_hole_eV": {"r²SCAN": -0.04, "LAK": -0.04, "HSE06": -0.05}}, {"line": "O 1s of atom 98", "neighbours_(and_how_many_O_each_metal_has)": "Ga at 1.86 Å (4 O), Ga at 1.86 Å (4 O), Ga at 1.93 Å (4 O)", "initial-state_shift_in_r²SCAN_eV": 0.57, "shift_with_the_hole_eV": {"r²SCAN": 0.63, "LAK": 0.64, "HSE06": 0.65}}, {"line": "O 1s of atom 118", "neighbours_(and_how_many_O_each_metal_has)": "Ga at 1.81 Å (4 O), Ga at 1.86 Å (5 O), Ga at 2.15 Å (5 O)", "initial-state_shift_in_r²SCAN_eV": -0.55, "shift_with_the_hole_eV": {"r²SCAN": -0.63, "LAK": -0.66, "HSE06": -0.65}}, {"line": "O 1s of atom 124", "neighbours_(and_how_many_O_each_metal_has)": "Ga at 1.86 Å (4 O), Ga at 1.88 Å (5 O), Ga at 1.95 Å (5 O)", "initial-state_shift_in_r²SCAN_eV": 0.32, "shift_with_the_hole_eV": {"r²SCAN": 0.3, "LAK": 0.31, "HSE06": 0.3}}, {"line": "O 1s of atom 137", "neighbours_(and_how_many_O_each_metal_has)": "Ga at 1.85 Å (4 O), Ga at 1.87 Å (4 O), Ga at 1.93 Å (4 O)", "initial-state_shift_in_r²SCAN_eV": 0.36, "shift_with_the_hole_eV": {"r²SCAN": 0.41, "LAK": 0.41, "HSE06": 0.43}}, {"line": "O 1s of atom 164", "neighbours_(and_how_many_O_each_metal_has)": "Ga at 1.79 Å (4 O), Ga at 1.82 Å (5 O)", "initial-state_shift_in_r²SCAN_eV": -0.75, "shift_with_the_hole_eV": {"r²SCAN": -0.81, "LAK": -0.82, "HSE06": -0.84}}], "initial-state_shifts_of_all_its_atoms_in_r²SCAN_eV": {"Ga": {"atoms": 72, "standard_deviation": 0.24, "least": -0.64, "most": 0.53, "mean_by_neighbours,_where_three_or_more_have_them": {"the 37 with 4 O": 0.08, "the 31 with 5 O": -0.06, "the 4 with 6 O": -0.29}}, "O": {"atoms": 108, "standard_deviation": 0.42, "least": -1.33, "most": 1.18, "mean_by_neighbours,_where_three_or_more_have_them": {"the 4 with Ga2": -0.83, "the 97 with Ga3": 0.01, "the 7 with Ga4": 0.3}}}, "mean_binding_energy_of_O_1s_less_a_metal_line's,_less_the_same_in_its_crystalline_oxide_eV": {"Ga 2p, against β-Ga₂O₃": {"r²SCAN": -0.05, "LAK": -0.04, "HSE06": -0.03}}, "mean_seconds_for_one_hole_on_16_vCPUs,_with_the_last_two_starting_from_r²SCAN's_orbitals": {"the start in PBEsol": 319, "r²SCAN": 394, "LAK": 412, "HSE06": 2738}, "run_times": ["r²SCAN ground state, with core levels and field gradients, in VASP (180 atoms): 647 s on 16 vCPUs (AMD EPYC).", "single points with a core hole in r²SCAN, then LAK, then HSE06, in VASP, 10 runs (180 atoms): 3,260 to 4,412 s each on 16 vCPUs (AMD EPYC, Intel Xeon).", "LAK ground state, with core levels and field gradients, in VASP (180 atoms): 567 s on 16 vCPUs (Intel Xeon).", "HSE06 ground state, with core levels and field gradients, in VASP (180 atoms): 3,286 s on 16 vCPUs (Intel Xeon)."]}